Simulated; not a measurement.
{"formula": "Cr2MnSi6", "space_group": "C222", "property": "electric field gradients and quadrupole couplings", "method": {"name": "r²SCAN", "program": "dft", "known_error": "In our tests on 74 crystals, none a known magnet or with a U, 83 quadrupole couplings lay typically 10% from the measured ones, but small ones can be far off, and in four salts with nearly degenerate d orbitals Fe's Mössbauer splittings were mostly 1.6 to 3 times too large."}, "notes": ["The gradients are for atoms at rest. Vzz is the tensor's principal value of largest size. A coupling is the size of eQVzz/h, for the isotope's tabulated quadrupole moment Q (Stone, IAEA, INDC(NDS)-0833, 2021). A site's number counts its element's sites in the structure's order.", "The remaining notes are on the crystal's structure and ground state.", "r²SCAN puts the magnetic metals Cr, Fe and Co too low in energy beside many of their compounds, so one that has been made can seem unstable, most of all where that element is among its competing phases.", "r²SCAN can give a metal moments that are too large, or that the real one lacks, and can choose the wrong order."], "caution": "Some of these results are doubtful; see the notes after them.", "structure": {"cell": {"a": 4.339, "b": 7.589, "c": 6.336}, "sites": [["Cr", "4k", 0.25, 0.25, 0.6648], ["Mn", "2a", 0, 0, 0], ["Si", "4g", 0, 0.3333, 0], ["Si", "8l", 0.2497, 0.0837, 0.3337]], "relaxed_in": "r²SCAN", "starting_structure": "a calculated one from the Alexandria database"}, "values": {"sites": {"Cr": {"Vzz_1e21_V_per_m2": -1.87, "asymmetry": 0.75, "isotope": "53Cr", "quadrupole_coupling_size_MHz": 6.77, "highest_NQR_line_MHz": 3.68}, "Mn": {"Vzz_1e21_V_per_m2": 2.18, "asymmetry": 0.01, "Vzz_axis": "at 66° to its shortest bond (to Si)", "isotope": "55Mn", "quadrupole_coupling_size_MHz": 17.4, "highest_NQR_line_MHz": 5.23}, "Si1": {"Vzz_1e21_V_per_m2": -1.58, "asymmetry": 0.2}, "Si2": {"Vzz_1e21_V_per_m2": 1.13, "asymmetry": 0.91}}}, "ground_state": {"method": "r²SCAN", "program": "dft", "energy_above_hull_meV_per_atom": 69, "magnetic_order": "antiferromagnetic", "kind_of_order_is_decided_in_this_method": false}, "notes_on_the_results": {"notes": ["By Löwdin's projections, Mn's d orbitals hold 6.18 electrons, and dxy + dx²−y² − (dxz + dyz)/2 − dz² is +0.17, with z along the axis of Vzz. These counts move charge from anions to cations, so they compare only between sites with like neighbours, and to about 0.03 electron. A positive imbalance makes Vzz more positive, but uneven p orbitals, which aren't counted, often outweigh it.", "At Cr, Si1 and Si2, a coarser mesh of k-points may change the gradient by up to a quarter, or by 0.04 × 10²¹ V/m² where it is small.", "The gradients are those of the magnetic state, whose order, uneven filling of the orbitals or slight distortion can give a site a gradient or an asymmetry that the structure's symmetry forbids. Where it makes a site's atoms differ, the largest is given. Vzz runs from −1.87 to −1.27 at Cr and from +1.05 to +1.13 at Si2. An NQR line leaves out the hyperfine field of that order, which would split it.", "Where the asymmetry is near 1, Vzz's sign and axis say little.", "The remaining notes are on the crystal's structure and ground state.", "The magnetic order is undecided, since the lowest states are too close to rank with confidence.", "In its magnetic order, a distortion shifts atoms by up to 0.02 Å, which is averaged out in the structure that is given."]}, "run_times": {"this_property": ["r²SCAN single point with electric field gradients, 2 runs (18 atoms, spin-polarised): 75 s (440 k-points) and 2.1 min (960 k-points) on 16 vCPUs (AMD EPYC).", "r²SCAN single point (18 atoms, 480 k-points, spin-polarised): 94 s on 16 vCPUs (AMD EPYC).", "Together these used 79 vCPU-minutes."]}}